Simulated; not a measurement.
{"formula": "Ba12Rh2Au5", "space_group": "C2/m", "property": "relaxed structure and formation energy", "method": {"name": "r²SCAN", "program": "dft", "known_error": "On alloys and other crystals with few anions or none in our tests, it missed measured formation enthalpies by 0.05 eV per atom and volumes by 1.5% on average. Its competing phases and elements may have used any of our builds. Put on one zero, their energies agreed within 0.13 meV per atom in nine of ten, but about one magnetic run in fifty ended in another state."}, "notes": ["A learned potential took the relaxation's first steps, and DFT finished it. No distortion of lower symmetry was looked for, except any that an order of spins or orbitals brings, so the crystal may be unstable against one.", "The values with spin–orbit coupling rest on a further run, with no atom moved. All the others leave it out.", "The hull is built from a list of measured and predicted phases of these elements, in the same method. Most of those were relaxed by a learned potential and then loosely by DFT, which in a few left the potential's cell as it was.", "In our tests the cohesive energies of 22 transition metals missed by 0.4 eV per atom on average, and a compound carries its elements' errors in proportion.", "The states at the Fermi level are averaged over about 0.1 eV.", "A label such as Ba1 counts that element's sites, in the structure's order.", "The formation energy is relative to bcc Ba, fcc Rh and fcc Au.", "Our list of phases has no other structure of this formula, so none was compared."], "structure": {"cell": {"a": 17.024, "b": 8.948, "c": 11.383, "beta": 107.77}, "sites": [["Ba", "4i", 0.0476, 0, 0.8378], ["Ba", "4i", 0.4719, 0, 0.1691], ["Ba", "8j", 0.1357, 0.2454, 0.5248], ["Ba", "8j", 0.1775, 0.2564, 0.142], ["Rh", "4g", 0, 0.2494, 0], ["Au", "2c", 0, 0, 0.5], ["Au", "4i", 0.2634, 0, 0.0257], ["Au", "4i", 0.2976, 0, 0.6285]], "relaxed_in": "r²SCAN", "before_relaxation": {"source": "a calculated one from the Alexandria database", "space_group": "C2/m", "cell": {"a": 17.266, "b": 9.071, "c": 11.329, "beta": 107.22}, "sites": [["Ba", "4i", 0.0483, 0, 0.8355], ["Ba", "4i", 0.4704, 0, 0.1711], ["Ba", "8j", 0.1343, 0.2469, 0.5228], ["Ba", "8j", 0.1773, 0.2558, 0.144], ["Rh", "4g", 0, 0.2478, 0], ["Au", "2c", 0, 0, 0.5], ["Au", "4i", 0.2642, 0, 0.0268], ["Au", "4i", 0.2921, 0, 0.6241]]}}, "values": {"formation_energy_eV_per_atom": -0.475, "energy_above_hull_meV_per_atom": 47, "cohesive_energy_eV_per_atom": 3.24, "band_gap_eV": 0.0, "states_at_fermi_level_per_eV_per_atom": 0.63, "unenhanced_sommerfeld_coefficient_mJ_per_K2_per_mol_of_atoms": 1.48, "density_g_per_cm3": 5.71, "volume_Å3_per_atom": 43.46, "magnetic_order": "none", "formation_energy_with_spin_orbit_eV_per_atom": -0.47, "band_gap_with_spin_orbit_eV": 0.0, "states_at_fermi_level_with_spin_orbit_per_eV_per_atom": 0.63, "dimensions_of_bonding": 3, "is_polar": false, "nearest_neighbours_Å": {"Ba–Rh": 2.96, "Ba–Au": 3.14}, "neighbours": {"Ba1": "2 Rh at 3.16 Å (90° apart) and 2 Au at 3.64 and 3.68 Å", "Ba2": "2 Rh at 3.09 Å (93° apart) and 2 Au at 3.43 and 3.90 Å", "Ba3": "3 Au (1 at 3.14, 1 at 3.28 and 1 at 3.44 Å)", "Ba4": "1 Rh at 2.96 Å and 3 Au (1 at 3.21, 1 at 3.25 and 1 at 3.33 Å)", "Rh": "6 Ba (2 at 2.96, 2 at 3.09 and 2 at 3.16 Å) [octahedron, angles 86 to 96°]", "Au1": "6 Ba (4 at 3.14 and 2 at 3.68 Å) [octahedron, uneven bonds]", "Au2": "6 Ba at 3.21 to 3.64 Å [octahedron, uneven bonds, angles 75 to 110°]", "Au3": "7 Ba (6 at 3.28 to 3.44 and 1 at 3.90 Å)"}, "lowest_mixture_of_other_formulas": [{"formula": "Ba6RhAu2", "space_group": "P2_1/c", "share_of_atoms": 0.474, "formation_energy_eV_per_atom": -0.472, "structure_is_from": "OQMD"}, {"formula": "Ba5RhAu2", "space_group": "Pbam", "share_of_atoms": 0.421, "formation_energy_eV_per_atom": -0.512, "structure_is_by_analogy": true}, {"formula": "BaAu", "space_group": "Pnma", "share_of_atoms": 0.105, "formation_energy_eV_per_atom": -0.789, "structure_is_from": "the Materials Project"}], "energy_above_that_mixture_meV_per_atom": 47}, "notes_on_the_results": {"notes": ["No lower state came from starting with parallel spins."]}, "run_times": {"relaxation_and_ground_state": ["The learned potential PET-MAD, first guess at the structure, which DFT may not use (19 atoms): 13 s on 4 vCPUs (AMD EPYC).", "r²SCAN single point (19 atoms, 15 k-points, spin-polarised): 2.6 min on 4 vCPUs (Intel Xeon).", "r²SCAN single point, 3 runs (19 atoms, 48 k-points, light settings): from 19 s to 75 s (spin-polarised) on 16 vCPUs (Intel Xeon), summing to 2.7 min.", "r²SCAN relaxation, 2 runs (19 atoms): 52 s (120 k-points, 2 steps) and 80 s (48 k-points, 6 steps) on 16 vCPUs (Intel Xeon).", "r²SCAN single point with band energies (19 atoms, 72 k-points, bands at 88 k-points): 65 s on 16 vCPUs (Intel Xeon).", "r²SCAN single point with density of states (19 atoms, 30 k-points, 240-point k-mesh for the density of states): 39 s on 16 vCPUs (Intel Xeon).", "r²SCAN+SOC single point with density of states (19 atoms, 30 k-points, 240-point k-mesh for the density of states): 2.5 min on 16 vCPUs (Intel Xeon).", "Together these used 2.6 vCPU-hours."]}}